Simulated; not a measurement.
{"formula": "La2MnNiGe4", "space_group": "Amm2", "property": "orbital make-up of the electronic states", "method": {"name": "r²SCAN, with Löwdin's projections of the states", "program": "our DFT code", "known_error": "In our tests on 61 crystals, our DFT code and VASP agreed within 0.05 eV on a centre and 1 point on a share nine times in ten, but another choice of orbitals often changes a share by 10 to 60% of itself, and typically moves a centre by 0.1 eV, or by 0.3 for an early metal's d and 0.7 for a metal's p."}, "notes": ["Our DFT code projects the states on free atoms' orbitals, made orthogonal by Löwdin's method, and our own script averages over energy, so counts and shares are approximate.", "A shell's centre is the mean energy of the middle 80% of its filled states, over all its element's atoms, and its marks are the means around their 10% and 90% points. Its count includes its share of the bonds, so a formally empty shell has one too.", "Energies are from the Fermi level, and states are counted down to −12 eV, or −17 for La 5d, Ge 4s and Ge 4p. A shell may have gaps between its marks, so its centre is a mean and needn't be a level. Weight in a distant band can pull a mark far out, and the centre too.", "Densities of states are of both spins, and are converged to about 5%, except beside narrow peaks and in dips. Those at the Fermi level are averaged over about 0.1 eV, so beside a steep edge they take in its tail.", "The rest of the states lies in shells that aren't named, such as most elements' outer s, or in no orbital, as between the atoms. Most metals' empty p shells aren't projected on, so their neighbours' counts and shares take in part of that weight.", "The d shell of La is wide enough to take in part of the neighbours' states, so its weight in the filled states and at the Fermi level can be too high.", "The f shell of La is empty in the free atom, so its count is mixed in from other states, and its weight in the filled states and at the Fermi level depends much on the projection.", "The remaining notes are on the crystal's structure and ground state.", "r²SCAN can give a metal moments that are too large, or that the real one lacks, and can choose the wrong order."], "caution": "The crystal's structure or ground state is in some doubt; see the notes after the results.", "values": {"filled_shells": {"La 5d": {"electrons_per_atom": 2.2, "centre_eV": -2.68, "lower_mark_eV": -8.4, "upper_mark_eV": -0.5}, "La 4f": {"electrons_per_atom": 0.2, "centre_eV": -1.74, "lower_mark_eV": -5.4, "upper_mark_eV": -0.2}, "Mn 3d": {"electrons_per_atom": 5.6, "centre_eV": -3.18, "lower_mark_eV": -4.5, "upper_mark_eV": -1.2}, "Ni 3d": {"electrons_per_atom": 8.9, "centre_eV": -2.14, "lower_mark_eV": -3.4, "upper_mark_eV": -1.0}, "Ge 4s": {"electrons_per_atom": 1.4, "centre_eV": -8.87, "lower_mark_eV": -10.6, "upper_mark_eV": -4.6}, "Ge 4p": {"electrons_per_atom": 2.9, "centre_eV": -3.04, "lower_mark_eV": -6.4, "upper_mark_eV": -1.0}}, "states_at_the_fermi_level_per_eV_per_atom": 0.48, "mean_states_per_eV_per_atom_in_ranges_from_the_fermi_level": {"−1.5 to 0 eV": 0.58, "−0.3 to 0 eV": 0.42, "0 to 0.3 eV": 0.5, "0 to 1.5 eV": 0.6}, "shares_at_the_fermi_level_percent": {"Ge 4p": 27, "La 5d": 22, "Mn 3d": 20, "Ni 3d": 14, "La 4f": 5, "Ge 4s": 5, "the rest": 5}, "states_at_the_fermi_level_per_eV_per_atom_of_its_element": {"La 5d": 0.43, "La 4f": 0.1, "Mn 3d": 0.79, "Ni 3d": 0.54, "Ge 4s": 0.048, "Ge 4p": 0.27}}, "structure": {"cell": {"a": 4.297, "b": 4.44, "c": 17.062}, "sites": [["La", "2a", 0, 0, 0], ["La", "2b", 0.5, 0, 0.2137], ["Mn", "2a", 0, 0, 0.7881], ["Ni", "2b", 0.5, 0, 0.4236], ["Ge", "2a", 0, 0, 0.3602], ["Ge", "2a", 0, 0, 0.6441], ["Ge", "2b", 0.5, 0, 0.5611], ["Ge", "2b", 0.5, 0, 0.8634]], "relaxed_in": "r²SCAN", "starting_structure": "a calculated one from the Open Quantum Materials Database"}, "ground_state": {"method": "r²SCAN", "program": "our DFT code", "energy_above_hull_meV_per_atom": 50, "magnetic_order": "antiferromagnetic"}, "notes_on_the_results": {"notes": ["Within 1.5 eV of the Fermi level the density of states, per eV and atom and averaged over about 0.1 eV, is highest (1.07) at the lower end of that range. Within 1.5 eV of the Fermi level it is lowest (0.39) at −0.30 eV.", "The remaining notes are on the crystal's structure and ground state.", "In its magnetic order, a distortion shifts atoms by up to 0.02 Å, which is averaged out in the structure that is given."]}, "run_times": {"this_property": ["Our DFT code, r²SCAN single point with density of states (16 atoms, 128 k-points, 960-point k-mesh for the density of states, spin-polarised): 5.1 min on 16 vCPUs (Intel Xeon)."]}}